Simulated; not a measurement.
{"formula": "Rb3ZnB5O10", "space_group": "P2_1/c", "property": "spin–orbit splittings at the band edges", "method": {"name": "r²SCAN with spin–orbit coupling", "program": "dft", "known_error": "In our tests on 11 semiconductors with no atom heavier than tellurium, r²SCAN's split-off energies were typically 5% under the measured ones (in Carrier and Wei, arXiv:cond-mat/0403409), while its gaps are usually too narrow, and its spin splittings have had only one test against measurement (Sakano et al., arXiv:1205.3005)."}, "notes": ["The bands, and so the gap, were made self-consistent with spin–orbit coupling, with no atom moved.", "The crystal has an inversion, which with time reversal keeps every level twofold, so no band's spins are split.", "Coordinates of k are in the reciprocal axes of the conventional cell.", "The remaining notes are on the crystal's structure and ground state.", "The gap in r²SCAN is typically 20 to 30% too narrow, by our tests."], "values": {"r²SCAN_gap_without_the_coupling_eV": 4.85, "r²SCAN_gap_with_the_coupling_eV": 4.85, "valence_top_at": "near k = (0.5, 0.42, 0)", "conduction_bottom_at": "Γ", "valence_spin_splitting_meV": 0, "valence_spin_splitting_coefficient_α_eV_Å": 0, "conduction_spin_splitting_meV": 0, "conduction_spin_splitting_coefficient_α_eV_Å": 0}, "structure": {"cell": {"a": 10.431, "b": 9.367, "c": 13.506, "beta": 122.85}, "sites": [["Rb", "4e", 0.0135, 0.1246, 0.3422], ["Rb", "4e", 0.3091, 0.5697, 0.8025], ["Rb", "4e", 0.4455, 0.1679, 0.8908], ["Zn", "4e", 0.3297, 0.1928, 0.0725], ["B", "4e", 0.0855, 0.1867, 0.1095], ["B", "4e", 0.1364, 0.5373, 0.4383], ["B", "4e", 0.1788, 0.7187, 0.0281], ["B", "4e", 0.3264, 0.0047, 0.5515], ["B", "4e", 0.3743, 0.6178, 0.2281], ["O", "4e", 0.0216, 0.0679, 0.1323], ["O", "4e", 0.0123, 0.7108, 0.9667], ["O", "4e", 0.1871, 0.0894, 0.9269], ["O", "4e", 0.2383, 0.1945, 0.1649], ["O", "4e", 0.2309, 0.6426, 0.5132], ["O", "4e", 0.2313, 0.6042, 0.9827], ["O", "4e", 0.2456, 0.6973, 0.1556], ["O", "4e", 0.3414, 0.1234, 0.5032], ["O", "4e", 0.4132, 0.5126, 0.1747], ["O", "4e", 0.4572, 0.6349, 0.3453]], "relaxed_in": "r²SCAN", "starting_structure": "a calculated one from the Materials Project"}, "ground_state": {"method": "r²SCAN", "program": "dft", "energy_above_hull_meV_per_atom": 0, "magnetic_order": "none"}, "notes_on_the_results": {"notes": ["Without the coupling, neither edge is a threefold level that lies clear of the other bands, so no split-off energy is given."]}, "run_times": {"this_property": ["r²SCAN+SOC single point with band energies (76 atoms, 12 k-points, with a search for the band edges over many further k-points): 94 s on 16 vCPUs (AMD EPYC)."]}}